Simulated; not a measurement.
{"material": "amorphous SiO₂", "defect": "S in place of O", "method": "These results are calculated by density functional theory, in the hybrid HSE06 unless a key names another functional. The film is modelled by 6 periodic cells, with no surface, which were chosen from 12 for a low energy, a wide gap and few dangling bonds. First the learned potential PET-MAD-S 1.6 quenched them from the melt at about 80 K/ps, with springs to keep hot anions from pairing. r²SCAN then aged each by keeping whichever of over 100 local disturbances lowered it, and r²SCAN+rVV10 relaxed it to zero stress. Plain r²SCAN then relaxed its atoms once more. Each site is a random O atom of a cell. The film only relaxes about the defect, and isn't melted or annealed with it, so an impurity that was there during growth may be bonded otherwise. Our plane-wave PAW DFT code relaxed each charge at fixed volume and spin, first in r²SCAN (500 eV) from distorted starts and from the neighbouring charges' structures, and then in HSE06 (450 eV) from the best of those, at the k-point (¼, ¼, ¼), with Γ too for the band edges. Spin–orbit coupling and zero-point motion are left out. Charged cells have Kumagai and Oba's correction, and vertical levels that of Gake et al., both in our own code, with the film's dielectric constants from perturbation theory in r²SCAN, at Γ in one to three of its cells.", "known_error": "In our tests, mostly on vacancies, H and main-group guests in oxides and nitrides, a site's thermodynamic level in HSE06 moved by 0.05 eV in VASP at the same structures (root mean square), by 0.2 in a cell four times as large, and by 0.2 with 60% more starts, which moved a mean of six sites by 0.1. Most hardly moved, and a few by 1 eV or more. Those starts moved HSE06's vertical levels by 0.4 eV, and formation energies in both HSE06 and r²SCAN by 0.2, apart from two sites in Si₃N₄. Where we compared them, HSE06's gaps of such cells lay from about 1.5 eV under measured ones (SiO₂ and AlN) to about 1 over (Nb₂O₅), so whether a level near an edge is in a real film's gap isn't settled.", "check_against_measurements": "In HSE06, eleven vertical levels in amorphous oxides were 0.9 eV from measured absorption, photoemission and detrapping energies (root mean square), which misses our bar of 0.6, though an absorption also has the attraction that these leave out. The error in a change was 1.2 eV, against 2.1 for predicting none. HSE06's thermodynamic levels in two silicate glasses failed against redox potentials in melts: under 80% of pairs were in order, and changes were worse than predicting none. A melt compensates each charge and these cells don't, and the errors follow the defect's charge, by about 1 eV for each unit.", "warnings": ["Some of these results are doubtful; see the notes after them."], "definitions": "A level is the Fermi level at which two relaxed charges are equal in energy, whatever barrier lies between them. A vertical level keeps the atoms of its first charge, and has no attraction between electron and hole. Each method's edges are its own highest filled and lowest empty levels of the same cell with nothing added. They can be tail states, and they and the film's own traps can lie on the miscoordinated atoms that a fast quench leaves. U is the level at which a charge gains an electron less that at which it loses one. It is given only at sites where every carrier is on or beside the defect, so its mean needn't be the difference of the mean levels. A carrier counts as spread if under about half of it lies in a sphere of 15 atoms' volume. So small a cell can't hold a shallow, hydrogen-like state. A state with no unpaired electron is spin-restricted. Each method has its own state of each charge, which is the lowest that it found, except that one with a spread carrier has to be 0.7 eV lower to count, and one with a carrier trapped elsewhere 0.5 eV. Charges that weren't tried can be lower, as the film itself can trap further carriers. A bond is any contact within 0.45 Å of the covalent radii's sum that no third atom bridges at over 80°. Formation energies have the Fermi level at the method's own valence edge, and exchange atoms with orthorhombic S₈ and O₂ molecules. They leave out what the glass itself gained, where undoing the defect shows a gain. An atom's spin or share is that in its Voronoi cell.", "charges_tried": ["+2", "+1", "0", "−1"], "site": "1 of 6", "place_angstrom": [7.04, 0.82, 11.59], "bonds_of_the_O_that_was_there_in_r2scan": "Si at 1.61, Si at 1.61 Å", "the_host_cells_atoms_by_number_of_bonds_in_r2scan": {"O": {"2": 72}, "Si": {"4": 36}}, "structure_before_relaxing_made_from_the_r2scan_host": {"lattice_angstrom": [[11.376, -0.183, 0.083], [-0.183, 11.779, 0.377], [0.083, 0.377, 11.96]], "positions_angstrom": {"O1": [1.97, 9.82, 11.91], "O2": [2.3, 9.64, 4.19], "O3": [10.48, 2.21, 10.49], "O4": [1.3, 4.61, 3.98], "O5": [5.87, 3.27, 6.01], "O6": [4.55, 8.43, 3.78], "O7": [4.61, 11.02, 4.01], "O8": [11.03, 9.3, 10.87], "O9": [1.16, 7.24, 3.78], "O10": [1.61, 10.75, 9.49], "O11": [3.93, 6.27, 11.7], "O12": [4.97, 10.13, 6.44], "O13": [10.45, 5.49, 7.13], "O14": [9.49, 6.19, 12.12], "O15": [6.29, 6.56, 4.25], "O16": [8.74, 8.62, 4.32], "O17": [3.85, 6.69, 9.14], "O18": [0.23, 9.35, 2.57], "O19": [5.28, 1.68, 1.22], "O20": [6.49, 10.69, 10.13], "O21": [9.2, 9.83, 6.56], "O22": [8.81, 4.47, 2.39], "O23": [4.32, 10.02, 8.95], "O24": [0.41, 2.1, 4.07], "O25": [6.4, 5.69, 6.76], "O26": [2.71, 11.08, 7.15], "O27": [5.01, 6.68, 1.91], "O28": [6.47, 3.86, 8.61], "O29": [10.86, 10.85, 0.69], "O30": [0.01, 9.15, 5.22], "O31": [6.12, 5.9, 10.27], "O32": [1.33, 6.48, 8.06], "O33": [1.57, 1.25, 7.79], "O34": [4.58, 4.18, 1.63], "O35": [8.68, 10.7, 11.4], "O36": [2.53, 0.57, 12.23], "O37": [7.26, 2.81, 3.79], "O38": [0.4, 1.68, 1.44], "O39": [8.39, 0.94, 9.36], "O40": [8.34, 3.88, 6.79], "O41": [9.13, 7.06, 2.36], "O42": [0.98, 3.34, 6.29], "O43": [11.14, 4.56, 11.08], "O44": [3.51, 9.99, 1.9], "O45": [5.22, 8.38, 10.73], "O46": [10.27, 3.97, 5.01], "O47": [10.62, 11.44, 3.35], "O48": [2.98, 8.46, 7.41], "O49": [6.85, 8.41, 2.46], "O50": [8.49, 4.7, 10.19], "O51": [8.59, 6.02, 5.35], "O52": [1.84, 8.19, 9.87], "O53": [10.85, 8.11, 7.69], "O54": [10.34, 6.46, 9.56], "O55": [6.0, 0.86, 5.24], "O56": [10.48, 1.89, 7.87], "O57": [2.49, 5.82, 1.98], "O58": [6.36, 3.37, 11.1], "O59": [7.77, 2.43, 1.17], "O60": [2.82, 2.29, 1.79], "O61": [9.56, 1.97, 2.91], "O62": [0.11, 10.85, 7.28], "O63": [9.08, 9.69, 2.03], "O64": [10.58, 11.65, 9.97], "O65": [0.95, 3.55, 8.92], "O66": [11.23, 5.51, 2.11], "O67": [4.67, 2.54, 3.69], "O68": [4.29, 10.86, 11.42], "O69": [7.08, 10.49, 5.05], "O70": [1.66, 2.88, 11.32], "O71": [7.17, 8.11, 6.27], "Si72": [8.43, 8.43, 2.76], "Si73": [10.99, 1.27, 2.9], "Si74": [2.52, 7.44, 8.6], "Si75": [9.83, 5.47, 10.72], "Si76": [10.29, 10.69, 11.25], "Si77": [1.83, 1.63, 0.7], "Si78": [5.08, 9.95, 10.34], "Si79": [6.75, 4.14, 7.05], "Si80": [5.96, 2.37, 4.67], "Si81": [9.43, 4.84, 6.08], "Si82": [3.73, 9.78, 3.46], "Si83": [5.6, 11.08, 5.29], "Si84": [8.33, 2.94, 2.59], "Si85": [7.11, 6.62, 5.65], "Si86": [11.09, 6.58, 8.14], "Si87": [2.96, 10.51, 0.49], "Si88": [1.41, 11.43, 8.04], "Si89": [4.35, 2.66, 2.11], "Si90": [10.75, 9.39, 6.72], "Si91": [0.4, 3.38, 10.44], "Si92": [3.75, 9.9, 7.46], "Si93": [4.8, 6.82, 10.46], "Si94": [0.4, 3.55, 4.8], "Si95": [1.25, 9.54, 10.5], "Si96": [0.92, 8.83, 3.95], "Si97": [9.98, 1.26, 9.28], "Si98": [6.57, 1.88, 0.26], "Si99": [9.66, 5.68, 1.75], "Si100": [1.19, 5.85, 2.94], "Si101": [0.66, 2.57, 7.66], "Si102": [8.03, 9.31, 5.59], "Si103": [5.67, 7.51, 3.1], "Si104": [7.53, 11.69, 10.82], "Si105": [10.56, 10.31, 2.19], "Si106": [3.94, 5.63, 1.33], "Si107": [6.88, 4.48, 10.05], "S108": [7.04, 0.82, 11.59]}}, "gap_in_hse06_ev": 7.56, "gap_in_r2scan_ev": 6.42, "levels": [{"charges": "+2/+1", "above_valence_edge_in_hse06_ev": 0.46, "below_conduction_edge_in_hse06_ev": 7.1, "above_valence_edge_in_r2scan_ev": -0.54}, {"charges": "+1/0", "above_valence_edge_in_hse06_ev": 1.43, "below_conduction_edge_in_hse06_ev": 6.13, "above_valence_edge_in_r2scan_ev": 0.6}, {"charges": "0/−1", "above_valence_edge_in_hse06_ev": 7.7, "below_conduction_edge_in_hse06_ev": -0.14, "above_valence_edge_in_r2scan_ev": 6.69, "notes_on_hse06": ["Here it lies above the conduction edge, so charge −1 is at best metastable."]}], "vertical_levels": [{"from_charge": "+2", "to_charge": "+1", "above_valence_edge_in_hse06_ev": 3.74, "below_conduction_edge_in_hse06_ev": 3.82}, {"from_charge": "+1", "to_charge": "0", "above_valence_edge_in_hse06_ev": 2.73, "below_conduction_edge_in_hse06_ev": 4.84}, {"from_charge": "0", "to_charge": "+1", "above_valence_edge_in_hse06_ev": 0.27, "below_conduction_edge_in_hse06_ev": 7.29}, {"from_charge": "−1", "to_charge": "0", "above_valence_edge_in_hse06_ev": 5.2, "below_conduction_edge_in_hse06_ev": 2.36}], "u_by_charge_in_hse06_ev": {"+1": 0.97, "0": 6.27}, "states_in_hse06": [{"charge": "+2", "unpaired_electrons": 0, "carriers": "on or beside the defect", "lowest_of_the_charges_tried_at_fermi_levels": "below 0.46 eV", "formation_energy_in_r2scan_ev": 3.71, "correction_included_in_hse06_ev": 1.79, "bonds_of_the_added_S": "O at 1.74, Si at 2.28, Si at 2.39 Å", "new_bonds_between_anions": ["O68–S108 at 1.74 Å"], "other_minima": [{"uncorrected_energy_over_this_in_hse06_ev": 1.37, "unpaired_electrons": 2, "carriers": "some trapped elsewhere in the film"}], "unpaired_electrons_tried_in_either_method": [0, 2], "starts": {"HSE06": 2, "r²SCAN": 11}, "largest_force_ev_per_angstrom": 0.028, "relaxed_positions_of_atoms_that_moved_over_0.15_angstrom": {"O1": [2.61, 10.08, 11.57], "O2": [2.14, 9.72, 3.93], "O4": [1.14, 4.58, 3.95], "O5": [6.23, 3.29, 5.94], "O6": [4.45, 8.54, 3.94], "O7": [4.47, 11.09, 4.23], "O8": [11.46, 9.29, 11.09], "O9": [1.1, 7.24, 3.62], "O10": [1.58, 10.72, 9.25], "O12": [5.14, 10.29, 6.65], "O13": [10.55, 5.83, 6.8], "O14": [9.55, 6.34, 11.94], "O15": [6.06, 6.53, 4.28], "O17": [3.88, 6.54, 9.1], "O18": [-0.05, 9.35, 2.59], "O19": [5.21, 1.83, 1.29], "O20": [6.69, 10.34, 9.79], "O22": [8.57, 4.4, 1.93], "O23": [4.21, 10.27, 9.07], "O24": [0.29, 2.04, 4.19], "O26": [2.72, 11.02, 6.99], "O27": [4.63, 6.87, 2.0], "O29": [10.7, 10.86, 0.77], "O33": [1.62, 1.26, 7.62], "O34": [4.59, 4.34, 1.72], "O35": [8.89, 10.18, 11.18], "O36": [2.92, 0.78, 12.16], "O37": [7.44, 2.65, 3.62], "O38": [0.71, 1.2, 1.67], "O39": [8.49, 0.75, 9.58], "O40": [8.5, 4.13, 7.03], "O41": [8.86, 7.0, 2.2], "O42": [0.81, 3.41, 6.35], "O44": [3.76, 10.16, 1.91], "O47": [10.23, 11.48, 3.4], "O48": [3.23, 8.47, 7.47], "O49": [6.65, 8.39, 2.49], "O51": [8.42, 5.96, 5.22], "O52": [2.1, 8.2, 9.87], "O53": [10.92, 8.29, 7.79], "O54": [10.31, 6.38, 9.36], "O55": [6.15, 0.89, 5.21], "O56": [10.49, 1.8, 8.01], "O57": [2.26, 5.66, 1.86], "O58": [6.4, 3.22, 11.03], "O59": [7.83, 1.98, 1.08], "O60": [2.84, 2.44, 1.93], "O61": [9.88, 2.24, 2.52], "O62": [0.07, 10.97, 7.06], "O63": [8.83, 9.69, 1.97], "O64": [10.7, 11.58, 10.09], "O65": [1.01, 3.41, 9.01], "O66": [11.01, 5.47, 2.14], "O67": [4.82, 2.67, 3.76], "O68": [4.95, 11.07, 11.56], "O70": [1.59, 2.95, 11.54], "Si72": [8.25, 8.38, 2.7], "Si76": [10.48, 10.55, 11.3], "Si77": [1.97, 1.67, 0.82], "Si78": [5.23, 9.82, 10.18], "Si80": [6.18, 2.38, 4.62], "Si81": [9.42, 4.98, 6.01], "Si84": [8.43, 2.86, 2.36], "Si86": [11.14, 6.71, 8.01], "Si87": [3.28, 10.73, 0.53], "Si88": [1.4, 11.45, 7.82], "Si89": [4.35, 2.85, 2.24], "Si95": [1.57, 9.61, 10.39], "Si96": [0.8, 8.8, 3.86], "Si97": [10.08, 1.18, 9.43], "Si99": [9.51, 5.69, 1.57], "Si100": [1.01, 5.8, 2.88], "Si103": [5.46, 7.54, 3.18], "Si104": [7.78, 11.16, 10.6], "Si105": [10.29, 10.33, 2.25], "Si106": [3.78, 5.69, 1.35], "S108": [6.56, -0.09, 11.93]}}, {"charge": "+1", "unpaired_electrons": 1, "carriers": "on or beside the defect", "lowest_of_the_charges_tried_at_fermi_levels": "above 0.46 eV and below 1.43 eV", "formation_energy_in_r2scan_ev": 3.17, "correction_included_in_hse06_ev": 0.5, "bonds_of_the_added_S": "Si at 2.21, Si at 2.22 Å", "atoms_with_most_spin": [{"atom": "S108", "spin": 0.82}], "unpaired_electrons_tried_in_either_method": [1], "starts": {"HSE06": 1, "r²SCAN": 12}, "largest_force_ev_per_angstrom": 0.027, "relaxed_positions_of_atoms_that_moved_over_0.15_angstrom": {"O1": [2.17, 9.87, 11.84], "O2": [2.22, 9.72, 4.08], "O8": [11.23, 9.18, 10.89], "O17": [3.88, 6.54, 9.12], "O18": [0.08, 9.3, 2.61], "O19": [5.21, 1.82, 1.29], "O20": [6.56, 10.49, 9.95], "O34": [4.5, 4.27, 1.76], "O35": [8.81, 10.29, 11.22], "O36": [2.68, 0.63, 12.19], "O39": [8.48, 0.8, 9.5], "O41": [9.0, 7.12, 2.24], "O48": [3.11, 8.38, 7.4], "O52": [2.03, 8.16, 9.87], "O63": [8.95, 9.77, 2.04], "O68": [4.52, 10.88, 11.46], "Si76": [10.42, 10.52, 11.24], "Si87": [3.11, 10.58, 0.48], "Si89": [4.26, 2.76, 2.23], "Si95": [1.43, 9.51, 10.45], "Si98": [6.49, 2.02, 0.38], "Si104": [7.7, 11.31, 10.67], "S108": [6.96, 0.21, 12.18]}}, {"charge": "0", "unpaired_electrons": 0, "lowest_of_the_charges_tried_at_fermi_levels": "above 1.43 eV", "formation_energy_in_r2scan_ev": 3.77, "bonds_of_the_added_S": "Si at 2.10, Si at 2.10 Å", "unpaired_electrons_tried_in_either_method": [0], "starts": {"HSE06": 1, "r²SCAN": 10}, "largest_force_ev_per_angstrom": 0.029, "relaxed_positions_of_atoms_that_moved_over_0.15_angstrom": {"O8": [11.2, 9.16, 10.81], "O22": [8.88, 4.54, 2.57], "O24": [0.28, 2.15, 3.95], "O31": [6.11, 5.8, 10.38], "O35": [8.8, 10.28, 11.15], "O39": [8.48, 0.79, 9.44], "O52": [2.05, 8.16, 9.89], "O58": [6.39, 3.17, 10.97], "O59": [7.5, 2.89, 1.25], "O61": [9.46, 1.96, 2.66], "Si73": [10.9, 1.29, 2.77], "Si76": [10.39, 10.51, 11.17], "Si95": [1.42, 9.5, 10.49], "Si104": [7.69, 11.41, 10.8], "S108": [7.39, 0.39, 12.32]}}, {"charge": "−1", "unpaired_electrons": 1, "carriers": "on or beside the defect", "formation_energy_in_r2scan_ev": 10.46, "correction_included_in_hse06_ev": 0.34, "bonds_of_the_added_S": "Si at 2.05, Si at 2.37 Å", "atoms_with_most_spin": [{"atom": "Si98", "spin": 0.52, "from_the_added_atom_angstrom": 2.4, "bonds": "O at 1.66, O at 1.67, O at 1.71, S at 2.37 Å"}, {"atom": "S108", "spin": 0.22}, {"atom": "O58", "spin": 0.11, "from_the_added_atom_angstrom": 4.0, "bonds": "Si at 1.59, Si at 1.71 Å"}], "unpaired_electrons_tried_in_either_method": [1], "starts": {"HSE06": 1, "r²SCAN": 12}, "largest_force_ev_per_angstrom": 0.013, "relaxed_positions_of_atoms_that_moved_over_0.15_angstrom": {"O2": [2.42, 9.46, 4.18], "O3": [10.6, 2.1, 10.59], "O6": [4.82, 8.63, 3.71], "O7": [4.54, 11.13, 4.11], "O8": [11.2, 9.15, 10.85], "O19": [5.13, 1.75, 1.13], "O24": [0.24, 2.11, 4.01], "O27": [4.88, 6.76, 1.95], "O31": [6.2, 6.12, 10.18], "O34": [4.57, 4.24, 1.78], "O35": [8.81, 10.2, 11.19], "O39": [8.46, 0.78, 9.7], "O41": [9.37, 6.99, 2.46], "O42": [0.83, 3.23, 6.29], "O45": [5.06, 8.43, 10.75], "O49": [7.0, 8.16, 2.27], "O52": [2.03, 8.17, 9.94], "O56": [10.41, 1.8, 8.01], "O58": [6.14, 3.74, 11.22], "O59": [7.52, 2.68, 1.16], "O61": [9.44, 1.92, 2.72], "O63": [9.21, 9.54, 1.98], "O66": [11.27, 5.31, 2.07], "Si72": [8.53, 8.31, 2.72], "Si76": [10.37, 10.48, 11.19], "Si95": [1.41, 9.52, 10.5], "Si97": [10.0, 1.14, 9.44], "Si98": [6.45, 1.94, 0.12], "Si104": [7.66, 11.37, 11.06], "S108": [7.33, 0.14, 12.59]}}], "notes_on_the_results": {"warnings": ["HSE06 often shares a hole between two O in silica, as at five of our six sites of Al there, where spin resonance finds it on one."]}}